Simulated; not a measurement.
{"formula": "CsKNpCl6", "space_group": "P-31c", "property": "effective masses", "method": {"name": "r²SCAN+rVV10 without spin–orbit coupling or phonons, as the bare bands' conductivity masses, averaged over each edge's carriers at 300 K", "program": "The DFT code and BoltzTraP2 26.3.1"}, "notes": ["A carrier's mass is the harmonic mean over directions.", "The distance to the next band is the least at one k-point, among the states within 0.1 eV of the edge.", "A density-of-states mass is that of one band with both spins which would hold as many carriers.", "Spin–orbit coupling splits a degenerate valence top, and can make the holes' density-of-states mass lighter.", "The moments are held in their order, which a real crystal may have lost at 300 K. Another order, even of nearly the same energy, can halve or double a heavy mass.", "Values are capped at 50 mₑ. A heavier mass is only rough, and the interpolation's noise can make it far too light.", "In reality an actinide's 5f bands are much changed by spin–orbit coupling and by correlation, which are left out, so the figures for any edge that is made of them are only a rough guide.", "Coordinates of k are in the reciprocal axes of the conventional cell.", "The remaining notes are on the crystal's structure and ground state.", "A partly filled 5f shell has several states in r²SCAN, and a calculation can end in one that is up to 0.1 eV per atom above the lowest, with another gap and another ranking of the magnetic orders.", "The ground state's moments on neptunium are the spins alone, without the orbital moments that spin–orbit coupling brings. The real moments on neptunium, and their order, may be quite different, or they may vanish.", "r²SCAN puts the filled 5f levels of neptunium too high and the empty ones too low, so the real gap may be much wider than r²SCAN's, as it was by 1.5 to 2 eV in our tests of three dioxides.", "With spin–orbit coupling a gap in r²SCAN+rVV10 is usually too narrow, so it needn't be nearer the real one than the gap without.", "r²SCAN+rVV10 can choose the wrong magnetic order, or give one to a crystal that really has none."], "caution": "Some of these results are doubtful; see the notes after them.", "structure": {"cell": {"a": 8.159, "c": 10.589}, "sites": [["Cs", "2c", "1/3", "2/3", 0.25], ["K", "2b", 0, 0, 0], ["Np", "2d", "2/3", "1/3", 0.25], ["Cl", "12i", 0.0808, 0.3937, 0.6101]], "relaxed_in": "r²SCAN+rVV10", "starting_structure": "a calculated one from the Alexandria database"}, "values": {"electron_mass_mₑ": "over 50", "electron_masses_by_direction_mₑ": {"in the ab plane": "over 50", "along c": "over 50"}, "electron_density_of_states_mass_mₑ": 19, "effective_density_of_conduction_states_at_300_K_per_cm3": 2e+21, "conduction_bottom_at": "near k = (0.33, 0.33, 0.11)", "distance_to_the_next_conduction_band_of_its_spin_eV": 0.0, "distance_to_the_conduction_bottom_of_the_other_spin_eV": 0.49, "hole_mass_mₑ": 28, "hole_masses_by_direction_mₑ": {"in the ab plane": "over 50", "along c": 12}, "hole_density_of_states_mass_mₑ": 14, "effective_density_of_valence_states_at_300_K_per_cm3": 1.3e+21, "valence_top_at": "Γ", "distance_to_the_next_valence_band_of_its_spin_eV": 0.0, "distance_to_the_valence_top_of_the_other_spin_eV": 0.98}, "ground_state": {"method": "r²SCAN+rVV10", "program": "dft", "energy_above_hull_meV_per_atom": 57, "magnetic_order": "ferromagnetic", "kind_of_order_is_decided_in_this_method": false}, "notes_on_the_results": {"notes": ["Electrons, whose edge lies at a point near k = (0.33, 0.33, 0.11): 84 mₑ in the ab plane and 51 along c, with a harmonic mean of 69. Their density-of-states mass, that of one band with both spins which would hold as many carriers as all their valleys do, is 18.7 mₑ. At the edge's own wavevector, the next band of its spin lies 0.04 eV higher. Among the states within 0.1 eV of the edge, that vertical distance falls to zero. The other spin's edge lies about 0.49 eV higher.", "Holes, whose edge lies at Γ: 94 mₑ in the ab plane and 11.9 along c, with a harmonic mean of 28.5. Their density-of-states mass, that of one band with both spins which would hold as many carriers as all their valleys do, is 14.1 mₑ. Two bands of one spin meet at the edge, to within 5 meV. The other spin's edge lies about 0.98 eV lower.", "The gap of these bands, 1.83 eV, is well under HSE06's, 3.57, so their edges may be other states than the real ones, or have other shapes.", "The interpolation failed our checks on a uniform k-mesh of 81 points, so these masses are from one of 648, with any finer points near the band edges.", "The remaining notes are on the crystal's structure and ground state.", "The magnetic order is undecided, since the lowest states are too close to rank with confidence. The spins lie 7.1 Å or more apart and hardly couple, so they would be paramagnetic at all but the lowest temperatures.", "The gap depends on the order: in r²SCAN+rVV10 and on the same k-points, another state, with opposed spins and no net moment, has a gap that is 0.08 eV wider."], "on_the_method": {"known_error": "We have no test on magnets or on bands as narrow as its electrons' and holes', whose masses depend strongly on the functional, and whose real carriers often hop as small polarons."}}, "run_times": {"this_property": ["r²SCAN+rVV10 single point with band energies, 22 runs (18 atoms, 81 k-points, spin-polarised): from 46 s (bands at 1 k-point) to 11 min (bands at 320 k-points) on 16 vCPUs (Intel Xeon), summing to 64 min.", "BoltzTraP2, band interpolation and Boltzmann transport, 2 runs (18 atoms, 16 bands): 5 s (59 irreducible k-points) and 5 s (175 irreducible k-points) on 4 vCPUs (AMD EPYC).", "BoltzTraP2, band interpolation and Boltzmann transport (18 atoms, 16 bands, 1,620 irreducible k-points): 1.7 min on 32 vCPUs (Intel Xeon).", "Together these used 18 vCPU-hours."]}}